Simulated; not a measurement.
{"formula": "PaH3F9", "space_group": "Cc", "property": "magnetic ground state among collinear orders", "method": {"name": "r²SCAN+rVV10", "program": "dft", "known_error": "On insulators without a U in our tests, it told rightly whether a magnet has a net moment or is an antiferromagnet in 124 of 135, missed measured ordered moments by 0.4 μB on average, and gave an order to 9 of 22 that really have none. Its competing phases and elements may have used any of our builds. Put on one zero, their energies agreed within 0.13 meV per atom in nine of ten, but about one magnetic run in fifty ended in another state."}, "notes": ["The moments are spins alone, and a site's is that within a sphere whose radius is about 0.4 of its atom's shortest bond.", "A label such as F3 counts that element's sites, in the structure's order.", "The values with spin–orbit coupling rest on a further run, with no atom moved and the spins started along c. All the others leave it out.", "Few compounds of Pa have been made, so a missing competing phase is likelier than usual.", "Where the moments lie on non-metals, the gap in r²SCAN+rVV10 can be far narrower than a hybrid functional's.", "With spin–orbit coupling a gap in r²SCAN+rVV10 is usually too narrow, so it needn't be nearer the real one than the gap without."], "caution": "Some of these results are doubtful; see the notes after them.", "values": {"magnetic_order": "ferromagnetic", "kind_of_order_is_decided_in_this_method": false, "net_moment_μB_per_formula_unit": 1.0, "magnetisation_T": 0.066, "site_moments_μB": {"F3": 0.04, "F5": 0.19, "F7": 0.6}, "with_spin_orbit": {"sizes_of_spin_moments_μB": {"F": {"from": 0.0, "to": 0.6}}, "net_spin_moment_μB_per_formula_unit": 1.0}, "without_it_on_the_same_k_points": {"sizes_of_spin_moments_μB": {"F": {"from": 0.0, "to": 0.6}}, "net_spin_moment_μB_per_formula_unit": 1.0}, "list_of_orders": [{"order": "parallel spins", "energy_meV_per_magnetic_atom": 0}, {"order": "spins opposed in none of the F7–F7 pairs at 5.22 Å and half at 5.38 Å", "energy_meV_per_magnetic_atom": 0.0}, {"order": "spins opposed in none of the F7–F7 pairs at 5.22 Å and all at 5.38 Å", "energy_meV_per_magnetic_atom": 0.1}, {"order": "spins opposed in half of the F7–F7 pairs at 5.22 Å and none at 5.38 Å", "energy_meV_per_magnetic_atom": 0.2}, {"order": "spins opposed in all of the F7–F7 pairs at 5.22 Å and none at 5.38 Å", "energy_meV_per_magnetic_atom": 0.3}]}, "structure": {"cell": {"a": 12.86, "b": 8.001, "c": 8.52, "beta": 126.74}, "sites": [["Pa", "4a", 0, 0.0675, 0], ["H", "4a", 0.0281, 0.4025, 0.8411], ["H", "4a", 0.0886, 0.4077, 0.2674], ["H", "4a", 0.1873, 0.269, 0.6499], ["F", "4a", 0.0707, 0.2298, 0.2468], ["F", "4a", 0.0899, 0.4699, 0.7712], ["F", "4a", 0.1201, 0.1535, 0.6619], ["F", "4a", 0.1719, 0.1172, 0.048], ["F", "4a", 0.2361, 0.3577, 0.6316], ["F", "4a", 0.3156, 0.3587, 0.375], ["F", "4a", 0.4004, 0.2951, 0.8758], ["F", "4a", 0.4808, 0.147, 0.3895], ["F", "4a", 0.4436, 0.4541, 0.2011]], "relaxed_in": "r²SCAN+rVV10", "starting_structure": "a calculated one from the Alexandria database"}, "ground_state": {"method": "r²SCAN+rVV10", "program": "dft", "energy_above_hull_meV_per_atom": 88}, "notes_on_the_results": {"notes": ["By their coarse meshes of k-points, the list's energies can be several meV off.", "The lowest orders that were compared lie within 1 meV per magnetic atom of each other, so in this method the crystal would order only below about 10 K, if at all, unless other pairs of spins couple more strongly.", "The crystal's relaxation moved far from the starting structure.", "The magnetic order is undecided, since the lowest states are too close to rank with confidence. One of them has opposed spins and no net moment, and the values are for another.", "This is the lowest state found from ten collinear starts. The list's distances and energies, per magnetic atom, are from rougher runs with fewer k-points, on the structure relaxed from parallel spins. With the full k-points, and relaxed only where that promised a gain, the best other state lies within 0.1 meV per magnetic atom of it. The list leaves out further states, from +0.2 up. The atoms that count as magnetic here are 1/9 of the F."]}}